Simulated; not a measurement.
{"formula": "Dy3InN", "space_group": "Pm-3m", "property": "phonon spectrum", "method": {"name": "harmonic phonons by finite displacements in r²SCAN", "program": "Our DFT code for the forces and phonopy 4.13 for the interpolation, with our own scripts for the force constants and sums", "known_error": "In our tests on crystals that r²SCAN makes metals without moments, the entropy at 298 K was typically 2% from the measured one and at worst 13% too low (13 crystals), the highest optical frequency at Γ, without any longitudinal shift, typically 4% and at worst 14% (14), and the zone's boundary wasn't tested."}, "notes": ["The force constants are from frozen waves at 6 distinct wavevectors, on a superlattice that is at least 16 Å across.", "The electrons are smeared by 0.15 eV, which weakens any anomaly that comes from the Fermi surface.", "The sums over the modes are given whether or not the crystal survives to each temperature, and leave out anharmonicity, thermal expansion and the electrons' part.", "The sums also lack the part of the 4f electrons that are held in the core.", "The k-points can move a metal's low modes far: in our tests a denser mesh raised one by half in one metal, and made a large imaginary one real in another.", "An instability that the Fermi surface causes between the calculated wavevectors could be missed, as could a weak one to a uniform strain.", "The Debye temperature is that of a Debye spectrum with the same mean frequency, and can lie far from the usual one, which rests on the sound waves.", "The dispersion's lines are in the reciprocal axes of the conventional cell, and run from Γ up to the wave that doubles the primitive cell. A point with * is interpolated, which is least sure for the lowest branches, and can make a real mode imaginary.", "Our tests of these vibrations against measurement had no crystal with a partly filled 4f shell in the core.", "The remaining notes are on the crystal's structure and ground state.", "Dy is calculated as trivalent, with its 4f electrons held in the core, so their moment and levels are left out. Its PAW file is pslibrary's, regenerated with an added f projector that was set by agreement with VASP."], "values": {"has_imaginary_modes": false, "highest_frequency_cm-1": 461, "optical_frequencies_at_gamma_cm-1": [107, 107, 107, 107, 107, 107, 154, 154, 154, 406, 406, 406], "frequencies_at_zone_boundary_cm-1": {"M": [47, 85, 85, 93, 93, 107, 113, 117, 119, 119, 122, 172, 370, 440, 440], "R": [51, 51, 51, 100, 100, 100, 122, 122, 134, 134, 134, 198, 428, 428, 428], "X": [76, 76, 85, 85, 85, 102, 111, 116, 116, 142, 142, 146, 381, 381, 461]}, "dispersion_cm-1": {"(ζ, 0, 0)": {"ζ = 0": [0, 0, 0, 107, 107, 107, 107, 107, 107, 154, 154, 154, 406, 406, 406], "ζ = 1/8*": [23, 23, 39, 104, 105, 105, 108, 108, 109, 153, 153, 153, 402, 402, 413], "ζ = 1/4*": [45, 45, 69, 97, 100, 100, 111, 111, 113, 149, 149, 151, 392, 392, 431], "ζ = 3/8*": [64, 64, 89, 90, 93, 93, 114, 115, 115, 144, 144, 147, 384, 384, 452], "ζ = 1/2": [76, 76, 85, 85, 85, 102, 111, 116, 116, 142, 142, 146, 381, 381, 461]}, "(ζ, ζ, 0)": {"ζ = 0": [0, 0, 0, 107, 107, 107, 107, 107, 107, 154, 154, 154, 406, 406, 406], "ζ = 1/8*": [32, 33, 53, 102, 103, 106, 108, 109, 112, 149, 151, 155, 397, 407, 409], "ζ = 1/4": [55, 61, 87, 88, 97, 101, 109, 113, 119, 137, 142, 159, 382, 416, 420], "ζ = 3/8*": [55, 81, 83, 86, 96, 108, 112, 116, 118, 125, 130, 167, 373, 432, 433], "ζ = 1/2": [47, 85, 85, 93, 93, 107, 113, 117, 119, 119, 122, 172, 370, 440, 440]}, "(ζ, ζ, ζ)": {"ζ = 0": [0, 0, 0, 107, 107, 107, 107, 107, 107, 154, 154, 154, 406, 406, 406], "ζ = 1/8*": [39, 39, 63, 100, 102, 102, 111, 111, 111, 147, 147, 157, 404, 404, 406], "ζ = 1/4*": [62, 62, 81, 94, 94, 107, 111, 118, 118, 134, 134, 168, 408, 408, 412], "ζ = 3/8*": [58, 58, 61, 98, 98, 104, 123, 123, 128, 130, 130, 188, 422, 422, 423], "ζ = 1/2": [51, 51, 51, 100, 100, 100, 122, 122, 134, 134, 134, 198, 428, 428, 428]}}, "density_of_states": {"bin_width_cm-1": 25, "percent_of_modes": [0, 2, 12, 20, 27, 13, 6, 1, 0, 0, 0, 0, 0, 0, 0, 7, 7, 6, 0]}, "mean_frequency_cm-1": 167, "mean_frequency_by_element_cm-1": {"Dy": 108, "In": 106, "N": 407}, "debye_temperature_of_the_mean_frequency_K": 321, "widest_gap_cm-1": 172, "branch_groups": [{"branches": 12, "range_cm-1": [0, 198], "kinetic_energy_percent": {"Dy": 75, "In": 25}}, {"branches": 3, "range_cm-1": [370, 461], "kinetic_energy_percent": {"N": 99}}], "zero_point_energy_meV_per_atom": 31.1, "vibrational_free_energy_meV_per_atom": {"50 K": 30, "100 K": 25, "200 K": 3, "298 K": -30, "600 K": -174, "1000 K": -424}, "vibrational_entropy_J_per_K_mol_atoms": {"50 K": 5.0, "100 K": 14.5, "200 K": 27.8, "298 K": 36.8, "600 K": 53.5, "1000 K": 66.1}, "isochoric_heat_capacity_J_per_K_mol_atoms": {"50 K": 9.9, "100 K": 16.8, "200 K": 21.5, "298 K": 23.1, "600 K": 24.4, "1000 K": 24.8}, "isochoric_specific_heat_at_298_K_J_per_g_K": 0.188, "mean_on_site_force_constant_N_per_m": {"Dy": 126, "In": 78, "N": 138}, "rms_displacement_along_one_axis_at_298_K_Å": {"Dy": 0.076, "In": 0.082, "N": 0.072}, "rms_displacement_along_one_axis_at_0_K_Å": {"Dy": 0.033, "In": 0.038, "N": 0.056}}, "structure": {"cell": {"a": 4.791}, "sites": [["Dy", "3c", 0, 0.5, 0.5], ["In", "1a", 0, 0, 0], ["N", "1b", 0.5, 0.5, 0.5]], "relaxed_in": "r²SCAN", "starting_structure": "a measured one from the Crystallography Open Database"}, "ground_state": {"method": "r²SCAN", "program": "our DFT code", "energy_above_hull_meV_per_atom": 0, "magnetic_order_without_4f_moments": "none"}, "notes_on_the_results": {"notes": ["The zone's boundary is listed only where a wave doubles the cell. The softest mode there has 100% of its kinetic energy on Dy. Dy moves furthest."]}, "run_times": {"this_property": ["Our DFT code, r²SCAN single point (5 atoms, 864 k-points): 13 s on 4 vCPUs (Intel Xeon).", "Our DFT code, r²SCAN single point, 15 runs: from 29 s (5 atoms, 864 k-points) to 1.9 min (20 atoms, 216 k-points) on 16 vCPUs, summing to 16 min.", "phonopy, phonon spectrum and thermal properties from given force constants (5 atoms): 3 s on 4 vCPUs (AMD EPYC).", "phonopy, phonon density of states from given force constants (5 atoms): 2 s on 4 vCPUs (AMD EPYC).", "phonopy, phonon dispersion from given force constants (5 atoms): 1 s on 4 vCPUs (AMD EPYC).", "Together these used 4.4 vCPU-hours."]}}